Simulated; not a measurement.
{"formula": "ZnRh2O4", "space_group": "Fd-3m", "property": "point defect", "of": {"defect": "interstitial Rh"}, "method": {"name": "HSE06 supercell at one k-point, with the atoms held where r²SCAN left them after a search in PBEsol, and corrected for its size", "program": "VASP 6.6.1, with our DFT code for the band gap and the permittivities, and pydefect 0.10.1 for the correction"}, "notes": ["VASP then ran HSE06 on four of the defect's structures and on the perfect cell, with the atoms held. Those are the states that were stable in r²SCAN or might become so, with any other spin that lay lowest in PBEsol but that neither of the two could hold, and the hybrid hasn't tested any other charge. The valence-band top is the perfect cell's highest level, moved by r²SCAN's step from its k-point to the true top, and the gap of 2.9 eV is HSE06's by our DFT code.", "Where Rh has a partly filled d or f shell, its levels are less sure, since its structures and spins come from semilocal functionals, and a hybrid too can misplace such a shell.", "Each charge's spin was chosen at a k-point that splits degenerate levels, and in PBEsol unless another came close there, so a higher one may be the true one. Only its likeliest places were calculated, so a lower one may have been missed. Only the nearest neighbours are listed, so longer bonds may be left out.", "The remaining notes are on the crystal's structure and ground state.", "The gap of an oxide of Zn, Cd, In or tetravalent Sn in r²SCAN is often half the real one."], "caution": "Some of these results are doubtful; see the notes after them.", "values": {"host_band_gap_eV": 2.9, "stable_charges": [2, 1, 0], "transition_levels": [{"charges": "+2/+1", "above_valence_band_eV": 1.25, "below_conduction_band_eV": 1.66}, {"charges": "+1/0", "above_valence_band_eV": 1.33, "below_conduction_band_eV": 1.57}]}, "structure": {"origin_choice": 2, "cell": {"a": 8.521}, "sites": [["Zn", "8a", 0.125, 0.125, 0.125], ["Rh", "16d", 0.5, 0.5, 0.5], ["O", "32e", 0.2599, 0.2599, 0.2599]], "relaxed_in": "r²SCAN", "starting_structure": "a measured one from the Crystallography Open Database"}, "ground_state": {"method": "r²SCAN", "program": "our DFT code", "energy_above_hull_meV_per_atom": 0, "magnetic_order": "none"}, "notes_on_the_results": {"notes": ["Charges from +3 to −1 were calculated, in a supercell of 84 atoms whose images lie 10.4 Å apart. There, at one mean-value k-point, away from Γ, VASP relaxed 20 defect structures with PBEsol, and then, with r²SCAN, the best at each charge that the defect held. A relaxation stops, often at its first step in the second functional, once it is predicted to gain under 4 meV more in the first or 8 meV in the second, and that gain is counted. One that runs out of steps may have up to 50 meV left. The size correction (after Kumagai and Oba) uses a static permittivity of 11.0.", "As the Fermi level rises through the gap, the defect's charge goes from +2 to +1, then 0. (+2/+1) lies 1.25 eV above the valence-band top and 1.66 eV below the conduction-band bottom. (+1/0) lies 1.33 eV above the valence-band top and 1.57 eV below the conduction-band bottom. No negative state was found to be stable in the gap.", "Counting from the valence-band top, the study from r²SCAN's energies, in the same gap, has (+3/+2) at 0.54 eV; (+2/+1) at 1.30 eV; (+1/0) at 1.45 eV.", "At a charge of +2, with one unpaired electron and 75% of the atoms' spin on one Rh, it has 3 O at 1.96 to 2.04 Å and 1 Zn at 2.36 Å, and one Zn atom has moved 1.6 Å away from it. At a charge of +1, with two unpaired electrons and 68% of the atoms' spin on one Rh, it has 2 O at 1.92 to 1.98 Å, and one Zn atom has moved 1.2 Å away from it. At a charge of 0, with one unpaired electron and 72% of the atoms' spin on one Rh, it has 2 O at 1.94 Å, and one Zn atom has moved 1.1 Å away from it.", "At a charge of +3, HSE06 leaves a force of 1.3 eV/Å, net of any in the perfect cell, on an atom of a localised state that misses being stable by 0.36 eV, so that state might gain up to some tenths of an eV by relaxing.", "In r²SCAN another spin lay about as low at a charge of +1. The hybrid may not have been run with that spin, so such a charge may be more stable than it seems here.", "The charge +1 is stable by only 0.04 eV, which is within this method's error, so it may not be stable at all. In such a compound of Rh, HSE06's gap may be too wide as well as too narrow, and the levels' depths err with it."], "on_the_method": {"known_error": "This sort of defect wasn't checked systematically, but donors' levels deeper than 0.1 eV were 0.3 eV from measured ones on average, and anion vacancies' 0.5 eV."}}, "run_times": {"this_property": ["Our DFT code, r²SCAN single point (14 atoms, 4×4×4 k-mesh): 4 s on 4 vCPUs (AMD EPYC 9R14).", "Our DFT code, HSE06 single point with band energies (14 atoms, 5×5×5 k-mesh, bands at 3 k-points): 57 s on 16 vCPUs (AMD EPYC).", "Our DFT code, r²SCAN single point with band energies (14 atoms, 5×5×5 k-mesh, bands at 4 k-points): 7 s on 4 vCPUs (AMD EPYC).", "Our DFT code, r²SCAN DFPT Γ-point phonons, permittivity and Born charges with their ground state (14 atoms, 5×5×5 k-mesh, further k-points of its own for the field's response): 37 s on 16 vCPUs (AMD EPYC).", "pydefect, finite-size charge corrections, 25 runs: 2 to 4 s each on 4 vCPUs, summing to 69 s.", "Its runs, timed or not, include those on the perfect crystal, and the semilocal search for the defect's structures."]}}